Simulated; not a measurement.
{"formula": "NaLiCuF4", "space_group": "Imma", "property": "relaxed structure and formation energy", "method": {"name": "r²SCAN+U (U = 3 eV on Cu)", "program": "dft", "known_error": "On oxides, oxysalts and halides of mono- and divalent Cu in our tests, each left out of the fit of its elements' energies, it missed measured formation enthalpies by 0.02 eV per atom on average. Its competing phases and elements may have used any of our builds. Put on one zero, their energies agreed within 0.13 meV per atom in nine of ten, but about one magnetic run in fifty ended in another state."}, "notes": ["The hull is built from a list of measured and predicted phases of these elements, in the same method. Most of those were relaxed by a learned potential and then loosely by DFT, which in a few left the potential's cell as it was.", "The energies of the metals with a U, and of O₂, F₂ and Cl₂, each have a shift that is fitted to measured formation enthalpies.", "A label such as F1 counts that element's sites, in the structure's order.", "The formation energy is relative to bcc Na, bcc Li, Cu's fitted energy and F₂'s fitted energy.", "Our list of phases has no other structure of this formula, so none was compared.", "Its gap is called direct or indirect in the zone of the magnetic cell, which is twice as large as the crystal's primitive cell and folds its bands.", "In our tests on five chlorides and bromides, the gap in r²SCAN with a U was up to 1.5 eV too narrow. We have tested no fluoride, whose gap may be several eV too narrow.", "r²SCAN+U can choose the wrong magnetic order, or give one to a crystal that really has none."], "caution": "Some of these results are doubtful; see the notes after them.", "values": {"formation_energy_eV_per_atom": -2.544, "energy_above_hull_meV_per_atom": 43, "band_gap_eV": 2.88, "gap_is_direct": true, "least_direct_gap_eV": 2.88, "density_g_per_cm3": 3.6, "volume_Å3_per_atom": 11.18, "magnetic_order": "antiferromagnetic", "kind_of_order_is_decided_in_this_method": false, "net_moment_μB_per_formula_unit": 0.0, "dimensions_of_bonding": 3, "is_polar": false, "nearest_neighbours_Å": {"Cu–F": 1.88, "Li–F": 1.92, "Na–F": 2.16}, "neighbours": {"Na": "8 F (4 at 2.16 to 2.20 and 4 at 2.72 to 2.92 Å)", "Li": "6 F (2 at 1.92 and 4 at 2.14 Å) [LiF₆ octahedron, uneven bonds, angles 76 to 104°]", "Cu": "6 F (2 at 1.88 and 4 at 2.11 Å, the nearest two 180° apart) [CuF₆ octahedron, uneven bonds, angles 76 to 104°]", "F1": "1 Cu at 1.88 Å, 2 Li at 2.14 Å and 2 Na at 2.20 and 2.72 Å", "F2": "1 Li at 1.92 Å, 2 Cu at 2.11 Å and 2 Na at 2.16 and 2.92 Å"}, "shortest_distances_of_other_pairs_Å": {"Li–Cu": 2.94, "Na–Li": 3.01, "Na–Cu": 3.21, "Cu–Cu": 3.32, "Li–Li": 3.38, "Na–Na": 3.64}, "lowest_mixture_of_other_formulas": [{"formula": "NaCuF3", "space_group": "P-1", "share_of_atoms": 0.714, "formation_energy_eV_per_atom": -2.349, "structure_is_from": "the Materials Project"}, {"formula": "LiF", "space_group": "Fm-3m", "share_of_atoms": 0.286, "formation_energy_eV_per_atom": -3.182, "structure_is_from": "the Materials Project"}], "energy_above_that_mixture_meV_per_atom": 43}, "structure": {"cell": {"a": 6.756, "b": 6.642, "c": 6.978}, "sites": [["Na", "4e", 0, 0.25, 0.6063], ["Li", "4c", 0.25, 0.25, 0.25], ["Cu", "4a", 0, 0, 0], ["F", "8h", 0, 0.052, 0.2654], ["F", "8i", 0.1927, 0.25, 0.9804]], "relaxed_in": "r²SCAN+U (U = 3 eV on Cu)", "before_relaxation": {"source": "a calculated one from the Alexandria database", "space_group": "Imma", "cell": {"a": 6.43, "b": 6.662, "c": 8.064}, "sites": [["Na", "4e", 0, 0.25, 0.6397], ["Li", "4c", 0.25, 0.25, 0.25], ["Cu", "4a", 0, 0, 0], ["F", "8h", 0, 0.0425, 0.2355], ["F", "8i", 0.2094, 0.25, 0.9972]]}}, "notes_on_the_results": {"notes": ["DFT reaches this structure both by itself and after a learned potential has taken the relaxation's first steps. No distortion of lower symmetry was looked for, except any that an order of spins or orbitals brings, so the crystal may be unstable against one.", "The lowest orders that were compared lie within 1 meV per magnetic atom of each other, so in this method the crystal would order only below about 10 K, if at all, unless other pairs of spins couple more strongly.", "Through its 8 F, Na shares faces with 2 Li and 2 Cu, edges with 4 Na, and corners with 6 Li and 6 Cu. Through its 6 F, Li shares faces with 2 Na, edges with 2 Li and 4 Cu, and corners with 6 Na. Through its 6 F, Cu shares faces with 2 Na, edges with 4 Li and 2 Cu, and corners with 6 Na.", "The magnetic order is undecided, since the lowest states are too close to rank with confidence.", "The gap depends on the order: in r²SCAN+U and on the same k-points, another state, with a net moment of 1.0 μB per formula unit, has a gap that is 0.42 eV narrower.", "Occupations of the d shells' natural orbitals, out of 1 for each spin, with U = 3 eV on Cu: Cu, majority 1.00 × 4, 0.99 and minority 1.00 × 4, 0.20.", "The electrons with a U may settle in several states, and this is the lowest that a search found in this cell."]}, "run_times": {"relaxation_and_ground_state": ["The learned potential PET-MAD, first guess at the structure, which DFT may not use (14 atoms): 12 s on 4 vCPUs (AMD EPYC).", "r²SCAN+U single point, 13 runs: from 9 s (14 atoms, 4×4×4 k-mesh, light settings) to 62 s (28 atoms, 36 k-points, spin-polarised, light settings) on 4 vCPUs (Intel Xeon), summing to 6.2 min.", "r²SCAN+U single point, 10 runs (spin-polarised): from 7 s (28 atoms, 32 k-points, light settings) to 28 s (28 atoms, 72 k-points, light settings) on 16 vCPUs, summing to 2.3 min.", "r²SCAN+U search for the lowest filling of the orbitals, 3 runs (spin-polarised, light settings): from 38 s to 65 s (both of those: 14 atoms, 16 k-points) on 4 vCPUs (Intel Xeon), summing to 2.8 min.", "r²SCAN+U relaxation, 4 runs (spin-polarised): from 14 s (28 atoms, 36 k-points, 2 steps) to 31 s (28 atoms, 36 k-points, 12 steps) on 16 vCPUs (Intel Xeon), summing to 80 s.", "r²SCAN+U relaxation (14 atoms, 45 k-points, spin-polarised, 2 steps): 17 s on 4 vCPUs (Intel Xeon).", "r²SCAN+U single point with band energies, 2 runs (28 atoms, 128 k-points, spin-polarised): 31 s (bands at 21 k-points) and 47 s (bands at 72 k-points) on 16 vCPUs (Intel Xeon).", "Together these used 1.9 vCPU-hours."]}}